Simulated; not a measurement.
{"subject": "Diffusion of La in place of Hf, with one Hf vacancy, at charge -5, along the (001) twin boundary of HfO2 (monoclinic)", "series": ["Vacancies, alone or with a guest, diffusing along the (001) twin boundary of HfO2 (monoclinic), in which the moving element or its charge changes", "Diffusion of La in place of Hf, with one Hf vacancy, at charge -5, along grain boundaries of HfO2 (monoclinic), in which the boundary changes"], "method": "Plane-wave PAW r²SCAN, at a cutoff of 540 eV, with no spin–orbit coupling, zero-point energy, tunnelling or entropy. The periodic cell has 336 sites and one defect, 10.4 Å from its images. Its size is fixed, as are the atoms at its second boundary, 18.4 Å away. The perfect crystal's cell has 240 sites, and meshes that are about as dense. A learned potential proposed the defect's forms and the hops between them, some of several atoms at once, within about 4.5 Å of the boundary. An optimiser of ours then relaxed on r²SCAN's forces the forms that might be lowest, and the forms and saddles of the lowest routes, aiming at 0.03 eV/Å, on 2 k-points and with a Gaussian smearing of 0.01 eV. Those runs had no spin. For some lesser hop it found only a path that stays under the route's top, and no saddle. Hops in which atoms pass from site to site in a ring round the cell were left out. Each relaxed hop was traced from end to end, in steps that move no atom by more than about 0.7 Å, so a short one may have no points but its ends and its top. No frequencies were calculated. Each energy is a single point on 2 k-points, with a search for lower electronic states, extrapolated from a smearing of 0.01 eV. In the hybrids that search is the program's lighter one. The other methods are such single points on r²SCAN's deciding structures, on 2 k-points, scaled to their own volume of HfO2: HSE06 (510 eV, lengths × 1), DD-PBE0 (510 eV, lengths × 1.001) and PBEsol (510 eV, lengths × 0.9974). Lengths, charges and moments are r²SCAN's. DD-PBE0 is a dielectric-dependent hybrid, whose share of exact exchange, 0.22, is one over r²SCAN's electronic permittivity of the host. The cell's charge is fixed, on a uniform background, with no correction for its images. Levels are means over the k-points, counted from the perfect crystal's valence edge. One with little share near the defect is the host's. The cell's charge bends the bands, and so shifts them by tenths of an eV or more. A route is a chain of hops that carries La on without end, at least partly along the named direction, and its migration barrier is its highest point over that defect's lowest form. A guest and its vacancy or extra atom travel together, within about half the cell's width, so routes on which they part are left out. The perfect crystal's search was also given the hops of a route that a separate search of ours had found. Of the host's atoms only Hf was sent from site to site, so forms and routes with antisites weren't sought, though any that turned up count. They could raise or lower the barrier. Each migration barrier counts from the lowest state in its own cell, so where the boundary binds the mover it can have a higher one than the crystal and still carry more.", "known_errors": "In random cases with a gap, a second search, twice as hard and on another potential, changed the easiest direction's value by 0.14 eV on average (10% of the mean value), and by over 0.1 eV in 2 of 12, and the other direction's by 0.05 eV on average (3% of the mean value), and by over 0.1 eV in 1 of 10. In tests, mostly of metals' grain boundaries, a new search in a cell of about twice the area changed the easiest direction's value by 0.15 eV on average (8% of the mean value), and by over 0.1 eV in 7 of 12, and the other direction's by 0.13 eV on average (6% of the mean value), and by over 0.1 eV in 3 of 11. One ordered boundary or interface at 0 K isn't a real one, which is more disordered and has many routes.", "lab_check": "This sort missed its lab check, of migration barriers in oxides. The mean error of r²SCAN was 2.69 eV for 6 measured activation energies, none in HfO₂ (75% of their size, with all of ours too low). Differences between movers in one oxide were off by 2.33 eV, or 166% of their measured size. A measured one can include the cost of forming the defect, which a migration barrier doesn't.", "clean_boundary": {"method": "r²SCAN", "crystal": "monoclinic", "disorientation_deg": 180.0, "energy_J_m2": 0.522, "excess_volume_A": 0.12, "work_of_separation_J_m2": 2.94, "roomiest_hole_radius_A": 2.12, "roomiest_hole_radius_in_the_bulk_A": 2.03, "repeat_in_coincidence_cells": 1, "found_by": "A search of 1,530 trials on interatomic potentials, ranked by the learned PET-MAD, varied the grains' slide, the boundary's number of atoms and its repeat, at the crystal's composition. r²SCAN relaxed the lowest candidates, and this is the lowest of those that ended soundly, or the simplest that ties with it."}, "gap_of_the_perfect_crystal_eV": {"r²SCAN": 4.59, "HSE06": 5.68, "DD-PBE0": 6.15, "PBEsol": 4.0}, "doubts": ["Some of these results are doubtful; see the notes after them."], "in_the_perfect_crystal": [{"defect": "La in place of Hf, with one Hf vacancy", "searched": {"PET-MAD": {"starts": 73, "forms": 74, "paths": 133}, "r²SCAN": {"forms": 30, "paths": 19, "further_tops_looked_at": 5}}, "forms": [{"form": "A", "La": {"neighbours_A": {"O": [2.19, 2.29, 2.31, 2.46, 2.56, 2.76]}, "next_atom_beyond_those_A": 2.97, "Voronoi_volume_A3": 14.2, "from_the_nearest_Hf_site_A": 0.67, "Bader_charge_e": 2.16}, "emptiest_Hf_site_before_it_was_emptied": {"neighbours_A": {"O": [2.04, 2.05, 2.14, 2.14, 2.16, 2.24, 2.25]}, "next_atom_beyond_those_A": 3.31, "Voronoi_volume_A3": 9.2}, "nearest_atom_to_that_site_now_A": 2.14, "La_to_that_A": 2.68, "host_atoms_well_off_their_sites": 1, "levels": {"r²SCAN": {"highest_filled": {"eV": 0.51, "share_near_the_defect": 0.75}, "lowest_empty": {"eV": 4.63, "share_near_the_defect": 0.01}}, "HSE06": {"highest_filled": {"eV": 0.55, "share_near_the_defect": 0.76}, "lowest_empty": {"eV": 5.73, "share_near_the_defect": 0.01}}}, "over_the_lowest_form_eV": {"r²SCAN": 0.0}}, {"form": "B", "La": {"neighbours_A": {"O": [2.21, 2.27, 2.35, 2.36, 2.49, 2.54, 2.56]}, "next_atom_beyond_those_A": 3.34, "Voronoi_volume_A3": 12.9, "from_the_nearest_Hf_site_A": 0.25, "Bader_charge_e": 2.13}, "emptiest_Hf_site_before_it_was_emptied": {"neighbours_A": {"O": [2.04, 2.05, 2.14, 2.14, 2.16, 2.24, 2.25]}, "next_atom_beyond_those_A": 3.31, "Voronoi_volume_A3": 9.2}, "nearest_atom_to_that_site_now_A": 2.13, "La_to_that_A": 3.21, "levels": {"r²SCAN": {"highest_filled": {"eV": 0.47, "share_near_the_defect": 0.74}, "lowest_empty": {"eV": 4.63, "share_near_the_defect": 0.01}}}, "over_the_lowest_form_eV": {"r²SCAN": 0.73}}, {"form": "C", "La": {"neighbours_A": {"O": [2.26, 2.3, 2.3, 2.36, 2.44, 2.45, 2.51]}, "next_atom_beyond_those_A": 3.26, "Voronoi_volume_A3": 12.5, "from_the_nearest_Hf_site_A": 0.18, "Bader_charge_e": 2.13}, "emptiest_Hf_site_before_it_was_emptied": {"neighbours_A": {"O": [2.04, 2.05, 2.14, 2.14, 2.16, 2.24, 2.25]}, "next_atom_beyond_those_A": 3.31, "Voronoi_volume_A3": 9.2}, "nearest_atom_to_that_site_now_A": 2.17, "La_to_that_A": 3.24, "levels": {"r²SCAN": {"highest_filled": {"eV": 0.53, "share_near_the_defect": 0.72}, "lowest_empty": {"eV": 4.62, "share_near_the_defect": 0.02}}}, "over_the_lowest_form_eV": {"r²SCAN": 0.81}}, {"form": "D", "La": {"neighbours_A": {"O": [2.17, 2.24, 2.37, 2.42, 2.46, 2.48, 2.55]}, "next_atom_beyond_those_A": 3.34, "Voronoi_volume_A3": 12.6, "from_the_nearest_Hf_site_A": 0.2, "Bader_charge_e": 2.1}, "emptiest_Hf_site_before_it_was_emptied": {"neighbours_A": {"O": [2.04, 2.05, 2.14, 2.14, 2.16, 2.24, 2.25]}, "next_atom_beyond_those_A": 3.31, "Voronoi_volume_A3": 9.2}, "nearest_atom_to_that_site_now_A": 2.04, "La_to_that_A": 3.77, "levels": {"r²SCAN": {"highest_filled": {"eV": 0.87, "share_near_the_defect": 0.89}, "lowest_empty": {"eV": 4.63, "share_near_the_defect": 0.01}}}, "over_the_lowest_form_eV": {"r²SCAN": 0.89}}, {"form": "E", "La": {"neighbours_A": {"O": [2.25, 2.28, 2.35, 2.38, 2.5, 2.52, 2.55, 2.57]}, "next_atom_beyond_those_A": 3.39, "Voronoi_volume_A3": 11.9, "from_the_nearest_Hf_site_A": 0.22, "Bader_charge_e": 2.12}, "emptiest_Hf_site_before_it_was_emptied": {"neighbours_A": {"O": [2.04, 2.05, 2.14, 2.14, 2.16, 2.24, 2.25]}, "next_atom_beyond_those_A": 3.31, "Voronoi_volume_A3": 9.2}, "nearest_atom_to_that_site_now_A": 2.09, "La_to_that_A": 3.26, "host_atoms_well_off_their_sites": 2, "levels": {"r²SCAN": {"highest_filled": {"eV": 0.69, "share_near_the_defect": 0.68}, "lowest_empty": {"eV": 4.62, "share_near_the_defect": 0.01}}}, "over_the_lowest_form_eV": {"r²SCAN": 1.74}}], "main_hops": [{"hop": 1, "between_forms": ["B", "C"], "atoms_that_move_A": [["La", 3.03]], "La_at_the_top": {"neighbours_A": {"O": [2.2, 2.23, 2.24]}, "next_atom_beyond_those_A": 2.58, "Voronoi_volume_A3": 14.9, "Bader_charge_e": 2.11}, "levels": {"r²SCAN": {"highest_filled": {"eV": 0.4, "share_near_the_defect": 0.68}, "lowest_empty": {"eV": 4.62, "share_near_the_defect": 0.02}}}, "top_over_its_two_ends_eV": {"r²SCAN": [0.94, 0.86]}, "top_over_the_lowest_form_eV": {"r²SCAN": 1.67}}, {"hop": 2, "between_forms": ["E", "D"], "atoms_that_move_A": [["Hf", 2.62], ["O", 1.3], ["O", 1.08]], "Hf_at_the_top": {"neighbours_A": {"O": [1.92, 1.99, 2.08, 2.12]}, "next_atom_beyond_those_A": 2.44, "Voronoi_volume_A3": 11.3, "Bader_charge_e": 2.69}, "levels": {"r²SCAN": {"highest_filled": {"eV": 0.34, "share_near_the_defect": 0.82}, "lowest_empty": {"eV": 4.63, "share_near_the_defect": 0.04}}, "HSE06": {"highest_filled": {"eV": 0.35, "share_near_the_defect": 0.82}, "lowest_empty": {"eV": 5.73, "share_near_the_defect": 0.04}}}, "top_over_its_two_ends_eV": {"r²SCAN": [1.3, 2.15]}, "top_over_the_lowest_form_eV": {"r²SCAN": 3.04}}], "lowest_route_in_any_direction": {"hops_in_a_repeat": 12, "repeat_A": 5.29, "highest_hop": 2, "migration_barrier_eV": {"r²SCAN": 3.04, "HSE06": 2.99, "DD-PBE0": 2.97, "PBEsol": 2.88}}}], "at_the_boundary": [{"defect": "La in place of Hf, with one Hf vacancy", "searched": {"PET-MAD": {"starts": 99, "forms": 111, "paths": 240}, "r²SCAN": {"forms": 60, "paths": 31, "further_tops_looked_at": 39}}, "forms": [{"form": "A", "La": {"height_A": 0.05, "neighbours_A": {"O": [2.27, 2.31, 2.42, 2.42, 2.44, 2.53, 2.54, 2.55]}, "next_atom_beyond_those_A": 3.48, "Voronoi_volume_A3": 12.3, "from_the_nearest_Hf_site_A": 0.13, "Bader_charge_e": 2.16}, "emptiest_Hf_site_before_it_was_emptied": {"height_A": 2.42, "neighbours_A": {"O": [2.03, 2.06, 2.13, 2.13, 2.19, 2.27, 2.28]}, "next_atom_beyond_those_A": 3.3, "Voronoi_volume_A3": 9.3}, "nearest_atom_to_that_site_now_A": 2.07, "La_to_that_A": 5.91, "levels": {"r²SCAN": {"highest_filled": {"eV": 1.18, "share_near_the_defect": 0.69}, "lowest_empty": {"eV": 4.19, "share_near_the_defect": 0.0}}, "HSE06": {"highest_filled": {"eV": 1.28, "share_near_the_defect": 0.69}, "lowest_empty": {"eV": 5.26, "share_near_the_defect": 0.0}}}, "over_the_lowest_form_eV": {"r²SCAN": 0.0}}, {"form": "B", "La": {"height_A": 0.16, "neighbours_A": {"O": [2.27, 2.31, 2.36, 2.42, 2.55, 2.55, 2.56, 2.71]}, "next_atom_beyond_those_A": 3.53, "Voronoi_volume_A3": 13.1, "from_the_nearest_Hf_site_A": 0.18, "Bader_charge_e": 2.15}, "emptiest_Hf_site_before_it_was_emptied": {"height_A": 2.42, "neighbours_A": {"O": [2.03, 2.06, 2.13, 2.13, 2.19, 2.27, 2.28]}, "next_atom_beyond_those_A": 3.3, "Voronoi_volume_A3": 9.3}, "nearest_atom_to_that_site_now_A": 1.99, "La_to_that_A": 3.26, "levels": {"r²SCAN": {"highest_filled": {"eV": 1.48, "share_near_the_defect": 0.77}, "lowest_empty": {"eV": 4.19, "share_near_the_defect": 0.0}}, "HSE06": {"highest_filled": {"eV": 1.58, "share_near_the_defect": 0.77}, "lowest_empty": {"eV": 5.27, "share_near_the_defect": 0.0}}}, "over_the_lowest_form_eV": {"r²SCAN": 0.06}}, {"form": "C", "La": {"height_A": 0.03, "neighbours_A": {"O": [2.28, 2.31, 2.37, 2.39, 2.42, 2.5, 2.6, 2.62]}, "next_atom_beyond_those_A": 3.49, "Voronoi_volume_A3": 12.4, "from_the_nearest_Hf_site_A": 0.23, "Bader_charge_e": 2.18}, "emptiest_Hf_site_before_it_was_emptied": {"height_A": 0.0, "neighbours_A": {"O": [2.0, 2.0, 2.08, 2.08, 2.14, 2.14]}, "next_atom_beyond_those_A": 3.24, "Voronoi_volume_A3": 9.6}, "nearest_atom_to_that_site_now_A": 1.99, "La_to_that_A": 3.26, "levels": {"r²SCAN": {"highest_filled": {"eV": 1.46, "share_near_the_defect": 0.67}, "lowest_empty": {"eV": 4.28, "share_near_the_defect": 0.0}}}, "over_the_lowest_form_eV": {"r²SCAN": 0.26}}, {"form": "D", "La": {"height_A": 0.05, "neighbours_A": {"O": [2.23, 2.26, 2.37, 2.38, 2.46, 2.47, 2.74, 2.87]}, "next_atom_beyond_those_A": 3.38, "Voronoi_volume_A3": 12.7, "from_the_nearest_Hf_site_A": 0.41, "Bader_charge_e": 2.14}, "emptiest_Hf_site_before_it_was_emptied": {"height_A": 0.0, "neighbours_A": {"O": [2.0, 2.0, 2.08, 2.08, 2.14, 2.14]}, "next_atom_beyond_those_A": 3.24, "Voronoi_volume_A3": 9.6}, "nearest_atom_to_that_site_now_A": 2.06, "La_to_that_A": 5.52, "levels": {"r²SCAN": {"highest_filled": {"eV": 1.43, "share_near_the_defect": 0.34}, "lowest_empty": {"eV": 4.28, "share_near_the_defect": 0.0}}}, "over_the_lowest_form_eV": {"r²SCAN": 0.85}}, {"form": "E", "La": {"height_A": 2.69, "neighbours_A": {"O": [2.28, 2.28, 2.34, 2.34, 2.47, 2.5, 2.52]}, "next_atom_beyond_those_A": 3.06, "Voronoi_volume_A3": 12.5, "from_the_nearest_Hf_site_A": 0.34, "Bader_charge_e": 2.17}, "emptiest_Hf_site_before_it_was_emptied": {"height_A": 2.42, "neighbours_A": {"O": [2.03, 2.06, 2.13, 2.13, 2.19, 2.27, 2.28]}, "next_atom_beyond_those_A": 3.3, "Voronoi_volume_A3": 9.3}, "nearest_atom_to_that_site_now_A": 2.04, "La_to_that_A": 3.24, "levels": {"r²SCAN": {"highest_filled": {"eV": 1.26, "share_near_the_defect": 0.66}, "lowest_empty": {"eV": 4.2, "share_near_the_defect": 0.0}}}, "over_the_lowest_form_eV": {"r²SCAN": 0.98}}, {"form": "F", "La": {"height_A": 0.17, "neighbours_A": {"O": [2.24, 2.29, 2.39, 2.39, 2.41, 2.51, 2.52]}, "next_atom_beyond_those_A": 3.03, "Voronoi_volume_A3": 12.6, "from_the_nearest_Hf_site_A": 0.38, "Bader_charge_e": 2.14}, "emptiest_Hf_site_before_it_was_emptied": {"height_A": 2.42, "neighbours_A": {"O": [2.03, 2.06, 2.13, 2.13, 2.19, 2.27, 2.28]}, "next_atom_beyond_those_A": 3.3, "Voronoi_volume_A3": 9.3}, "nearest_atom_to_that_site_now_A": 1.89, "La_to_that_A": 5.99, "levels": {"r²SCAN": {"highest_filled": {"eV": 1.33, "share_near_the_defect": 0.62}, "lowest_empty": {"eV": 4.22, "share_near_the_defect": 0.0}}}, "over_the_lowest_form_eV": {"r²SCAN": 1.22}}, {"form": "G", "La": {"height_A": 2.44, "neighbours_A": {"O": [2.25, 2.34, 2.35, 2.35, 2.37, 2.49, 2.52]}, "next_atom_beyond_those_A": 3.33, "Voronoi_volume_A3": 12.7, "from_the_nearest_Hf_site_A": 0.08, "Bader_charge_e": 2.15}, "emptiest_Hf_site_before_it_was_emptied": {"height_A": 2.82, "neighbours_A": {"O": [2.03, 2.06, 2.12, 2.13, 2.15, 2.28, 2.32]}, "next_atom_beyond_those_A": 3.32, "Voronoi_volume_A3": 9.3}, "nearest_atom_to_that_site_now_A": 2.13, "La_to_that_A": 3.47, "levels": {"r²SCAN": {"highest_filled": {"eV": 1.36, "share_near_the_defect": 0.75}, "lowest_empty": {"eV": 4.18, "share_near_the_defect": 0.0}}}, "over_the_lowest_form_eV": {"r²SCAN": 1.31}}, {"form": "H", "La": {"height_A": 0.13, "neighbours_A": {"O": [2.22, 2.29, 2.3, 2.33, 2.41, 2.46, 2.76]}, "next_atom_beyond_those_A": 3.33, "Voronoi_volume_A3": 12.9, "from_the_nearest_Hf_site_A": 0.29, "Bader_charge_e": 2.14}, "emptiest_Hf_site_before_it_was_emptied": {"height_A": 0.0, "neighbours_A": {"O": [2.03, 2.03, 2.2, 2.2, 2.26, 2.26, 2.47, 2.47]}, "next_atom_beyond_those_A": 3.42, "Voronoi_volume_A3": 9.3}, "nearest_atom_to_that_site_now_A": 2.09, "La_to_that_A": 3.36, "levels": {"r²SCAN": {"highest_filled": {"eV": 1.41, "share_near_the_defect": 0.78}, "lowest_empty": {"eV": 4.28, "share_near_the_defect": 0.0}}}, "over_the_lowest_form_eV": {"r²SCAN": 1.5}}, {"form": "I", "La": {"height_A": 2.6, "neighbours_A": {"O": [2.3, 2.31, 2.32, 2.42, 2.56, 2.57, 2.66, 2.86]}, "next_atom_beyond_those_A": 3.37, "Voronoi_volume_A3": 13.8, "from_the_nearest_Hf_site_A": 0.37, "Bader_charge_e": 2.14}, "emptiest_Hf_site_before_it_was_emptied": {"height_A": 2.82, "neighbours_A": {"O": [2.03, 2.06, 2.12, 2.13, 2.15, 2.28, 2.32]}, "next_atom_beyond_those_A": 3.32, "Voronoi_volume_A3": 9.3}, "nearest_atom_to_that_site_now_A": 1.85, "La_to_that_A": 3.66, "host_atoms_well_off_their_sites": 1, "levels": {"r²SCAN": {"highest_filled": {"eV": 1.72, "share_near_the_defect": 0.83}, "lowest_empty": {"eV": 4.23, "share_near_the_defect": 0.0}}}, "over_the_lowest_form_eV": {"r²SCAN": 2.04}}, {"form": "J", "La": {"height_A": 2.65, "neighbours_A": {"O": [2.28, 2.29, 2.3, 2.4, 2.49, 2.52, 2.55]}, "next_atom_beyond_those_A": 2.98, "Voronoi_volume_A3": 12.8, "from_the_nearest_Hf_site_A": 0.4, "Bader_charge_e": 2.14}, "emptiest_Hf_site_before_it_was_emptied": {"height_A": 0.0, "neighbours_A": {"O": [2.03, 2.03, 2.2, 2.2, 2.26, 2.26, 2.47, 2.47]}, "next_atom_beyond_those_A": 3.42, "Voronoi_volume_A3": 9.3}, "nearest_atom_to_that_site_now_A": 1.93, "La_to_that_A": 6.08, "host_atoms_well_off_their_sites": 2, "levels": {"r²SCAN": {"highest_filled": {"eV": 1.0, "share_near_the_defect": 0.75}, "lowest_empty": {"eV": 4.24, "share_near_the_defect": 0.0}}}, "over_the_lowest_form_eV": {"r²SCAN": 2.44}}], "main_hops": [{"hop": 1, "between_forms": ["C", "H"], "atoms_that_move_A": [["La", 3.13]], "La_at_the_top": {"height_A": 0.0, "neighbours_A": {"O": [2.16, 2.19, 2.4, 2.49, 2.54, 2.66]}, "next_atom_beyond_those_A": 3.04, "Voronoi_volume_A3": 14.2, "Bader_charge_e": 2.16}, "levels": {"r²SCAN": {"highest_filled": {"eV": 1.4, "share_near_the_defect": 0.78}, "lowest_empty": {"eV": 4.25, "share_near_the_defect": 0.0}}}, "top_over_its_two_ends_eV": {"r²SCAN": [2.59, 1.35]}, "top_over_the_lowest_form_eV": {"r²SCAN": 2.85}}, {"hop": 2, "between_forms": ["D", "F"], "atoms_that_move_A": [["Hf", 3.02]], "Hf_at_the_top": {"height_A": 1.52, "neighbours_A": {"O": [1.89, 1.97, 2.02, 2.23, 2.43]}, "next_atom_beyond_those_A": 2.99, "Voronoi_volume_A3": 11.7, "Bader_charge_e": 2.63}, "levels": {"r²SCAN": {"highest_filled": {"eV": 1.31, "share_near_the_defect": 0.58}, "lowest_empty": {"eV": 4.22, "share_near_the_defect": 0.0}}, "HSE06": {"highest_filled": {"eV": 1.39, "share_near_the_defect": 0.62}, "lowest_empty": {"eV": 5.31, "share_near_the_defect": 0.0}}}, "top_over_its_two_ends_eV": {"r²SCAN": [2.74, 2.37]}, "top_over_the_lowest_form_eV": {"r²SCAN": 3.58}}, {"hop": 3, "between_forms": ["E", "G"], "atoms_that_move_A": [["La", 3.19]], "La_at_the_top": {"height_A": 2.56, "neighbours_A": {"O": [2.16, 2.2, 2.37]}, "next_atom_beyond_those_A": 2.77, "Voronoi_volume_A3": 15.2, "Bader_charge_e": 2.17}, "levels": {"r²SCAN": {"highest_filled": {"eV": 1.32, "share_near_the_defect": 0.69}, "lowest_empty": {"eV": 4.19, "share_near_the_defect": 0.0}}}, "top_over_its_two_ends_eV": {"r²SCAN": [2.67, 2.33]}, "top_over_the_lowest_form_eV": {"r²SCAN": 3.64}}, {"hop": 4, "between_forms": ["J", "I"], "atoms_that_move_A": [["Hf", 2.69], ["O", 1.33], ["O", 1.13], ["Hf", 1.08], ["O", 0.99], ["O", 0.81]], "Hf_at_the_top": {"height_A": 1.31, "neighbours_A": {"O": [1.97, 2.0, 2.06, 2.07]}, "next_atom_beyond_those_A": 2.49, "Voronoi_volume_A3": 11.1, "Bader_charge_e": 2.65}, "levels": {"r²SCAN": {"highest_filled": {"eV": 1.36, "share_near_the_defect": 0.92}, "lowest_empty": {"eV": 4.24, "share_near_the_defect": 0.0}}, "HSE06": {"highest_filled": {"eV": 1.43, "share_near_the_defect": 0.92}, "lowest_empty": {"eV": 5.31, "share_near_the_defect": 0.0}}}, "top_over_its_two_ends_eV": {"r²SCAN": [1.33, 1.74]}, "top_over_the_lowest_form_eV": {"r²SCAN": 3.77}}], "lowest_route_along_[100]": {"hops_in_a_repeat": 16, "repeat_A": {"[100]": 5.11, "[010]": 0.0}, "highest_hop": 4, "migration_barrier_eV": {"r²SCAN": 3.77, "HSE06": 3.93, "DD-PBE0": 3.91, "PBEsol": 3.56}}, "lowest_route_along_[010]": {"hops_in_a_repeat": 10, "repeat_A": {"[100]": 0.0, "[010]": 5.18}, "highest_hop": 2, "migration_barrier_eV": {"r²SCAN": 3.58, "HSE06": 3.6, "DD-PBE0": 3.58, "PBEsol": 3.45}}}], "result": {"in the perfect crystal": {"migration_barrier_eV": {"r²SCAN": 3.04, "HSE06": 2.99, "DD-PBE0": 2.97, "PBEsol": 2.88}}, "along [100]": {"migration_barrier_eV": {"r²SCAN": 3.77, "HSE06": 3.93, "DD-PBE0": 3.91, "PBEsol": 3.56}}, "along [010]": {"migration_barrier_eV": {"r²SCAN": 3.58, "HSE06": 3.6, "DD-PBE0": 3.58, "PBEsol": 3.45}}, "easiest_direction_less_the_perfect_crystal_eV": {"r²SCAN": 0.54, "HSE06": 0.61, "DD-PBE0": 0.61, "PBEsol": 0.57}, "agreement": "The methods agree on the sign. In r²SCAN, HSE06, DD-PBE0 and PBEsol the migration barrier is higher along the boundary. They span 0.07 eV, or 11% of the largest. A charged cell gives no segregation energy, so this doesn't say whether the boundary carries more or less than the crystal. A barrier can be higher only because the defect is bound.", "log10_rates": {"about": "The common logarithm of (kT/h) exp(−E/kT), per second, with that migration barrier as E. The prefactor is assumed, and entropies and correlation are left out, so it may be off by a few powers of ten. It's for a defect that is already there.", "at_400_C": {"easiest direction": {"r²SCAN": -13.7, "HSE06": -13.8, "DD-PBE0": -13.7, "PBEsol": -12.7, "spread": 1.1}, "perfect crystal": {"r²SCAN": -9.6, "HSE06": -9.2, "DD-PBE0": -9.1, "PBEsol": -8.4, "spread": 1.2}}, "at_1000_C": {"easiest direction": {"r²SCAN": -0.7, "HSE06": -0.8, "DD-PBE0": -0.7, "PBEsol": -0.2, "spread": 0.6}, "perfect crystal": {"r²SCAN": 1.4, "HSE06": 1.6, "DD-PBE0": 1.7, "PBEsol": 2.0, "spread": 0.6}}}}, "structures": {"of": "La in place of Hf, with one Hf vacancy, at the boundary, relaxed in r²SCAN", "cell_A": [[10.2269, 5.1817, 0.0], [0.0, 10.3634, 0.0], [0.0, -0.7839, 36.7928]], "boundary_at_z_A": 18.4, "symbols": "O O O O O O O O O O O O O O O O O O O O O O O O O O O O O O O O Hf Hf Hf Hf Hf Hf Hf Hf O O O O O O O O O O O O O O O O O O O O O O O O O O O O O O O O O O O O O O O O O O O O O O O O O O O O O O O O O O O O O O O O O O O O O O O O O O O O O O O O O O O O O O O O O O O O O O O O O O O O O O O O O O O O O O O O O O O O O O O O O O O O O O O O O O O O O O O O O O O O O O O O O O O O O O O O O O O O O O O O O O O O O O O O O O O O O O O O O O O O O O O O O O O O O O O O Hf Hf Hf Hf Hf Hf Hf Hf Hf Hf Hf Hf Hf Hf Hf Hf Hf Hf Hf Hf Hf Hf Hf Hf Hf Hf Hf Hf Hf Hf Hf Hf Hf Hf Hf Hf Hf Hf Hf Hf Hf Hf Hf Hf Hf Hf Hf Hf Hf Hf Hf Hf Hf Hf Hf Hf Hf Hf Hf Hf Hf Hf Hf Hf Hf Hf Hf Hf Hf Hf Hf Hf Hf Hf Hf Hf Hf Hf Hf Hf Hf Hf Hf Hf Hf Hf Hf Hf Hf Hf Hf Hf Hf Hf Hf Hf Hf Hf Hf Hf Hf Hf La", "lowest_form_A": [[4.08, 4.1, 0.68], [1.13, 1.26, 1.16], [1.46, 3.83, 1.49], [3.5, 1.05, 1.92], [3.5, 3.74, 34.87], [1.46, 0.96, 35.31], [1.13, 3.53, 35.64], [4.08, 0.69, 36.11], [4.08, 9.28, 0.68], [1.13, 6.44, 1.16], [1.46, 9.01, 1.49], [3.5, 6.23, 1.92], [3.5, 8.92, 34.87], [1.46, 6.14, 35.31], [1.13, 8.71, 35.64], [4.08, 5.88, 36.11], [9.2, 9.28, 0.68], [6.24, 6.44, 1.16], [6.58, 9.01, 1.49], [8.61, 6.23, 1.92], [8.61, 8.92, 34.87], [6.58, 6.14, 35.31], [6.24, 8.71, 35.64], [9.2, 5.88, 36.11], [9.2, 14.46, 0.68], [6.24, 11.62, 1.16], [6.58, 14.19, 1.49], [8.61, 11.42, 1.92], [8.61, 14.1, 34.87], [6.58, 11.32, 35.31], [6.24, 13.89, 35.64], [9.2, 11.06, 36.11], [2.67, 0.2, 0.0], [0.33, 2.79, 0.0], [2.67, 5.38, 0.0], [0.33, 7.97, 0.0], [7.79, 5.38, 0.0], [5.44, 7.97, 0.0], [7.79, 10.56, 0.0], [5.44, 13.15, 0.0], [3.83, 3.59, 3.23], [0.64, 1.28, 3.78], [1.08, 3.92, 4.07], [3.0, 1.62, 4.64], [3.42, 4.23, 5.81], [0.19, 1.33, 6.41], [0.65, 3.86, 6.68], [2.53, 0.93, 7.3], [2.98, 3.52, 8.41], [4.85, 1.25, 9.03], [0.21, 3.9, 9.29], [2.08, 1.66, 9.91], [2.52, 4.21, 11.06], [4.39, 1.35, 11.65], [4.9, 3.87, 11.87], [1.66, 0.96, 12.5], [1.96, 3.66, 13.74], [4.0, 1.19, 14.25], [4.34, 3.79, 14.43], [1.31, 1.59, 15.07], [1.53, 4.14, 16.43], [3.75, 1.37, 16.82], [3.76, 3.81, 17.32], [0.96, 1.18, 17.6], [0.96, 3.71, 19.1], [4.13, 1.0, 19.73], [3.59, 3.45, 19.94], [1.57, 0.69, 20.51], [1.27, 3.23, 21.71], [4.47, 0.89, 22.31], [4.0, 3.56, 22.56], [2.12, 1.27, 23.17], [1.67, 3.86, 24.29], [4.9, 0.92, 24.92], [4.43, 3.45, 25.16], [2.57, 0.53, 25.81], [2.09, 3.12, 26.88], [0.23, 0.89, 27.52], [4.87, 3.54, 27.77], [3.01, 1.29, 28.42], [2.53, 3.88, 29.49], [0.67, 0.93, 30.12], [0.2, 3.46, 30.38], [3.43, 0.55, 31.0], [3.0, 3.16, 32.15], [1.09, 0.86, 32.72], [0.64, 3.51, 33.02], [3.84, 1.21, 33.56], [3.83, 8.77, 3.23], [0.64, 6.46, 3.78], [1.08, 9.1, 4.08], [3.0, 6.8, 4.64], [3.42, 9.41, 5.81], [0.19, 6.51, 6.41], [0.65, 9.04, 6.68], [2.53, 6.11, 7.29], [2.98, 8.7, 8.4], [4.85, 6.43, 9.02], [0.2, 9.08, 9.29], [2.08, 6.83, 9.91], [2.52, 9.41, 11.02], [4.41, 6.48, 11.62], [4.87, 9.04, 11.89], [1.62, 6.12, 12.52], [2.05, 8.74, 13.68], [3.82, 6.54, 14.16], [4.45, 9.08, 14.5], [1.21, 6.75, 15.14], [1.6, 9.24, 16.31], [3.32, 6.59, 17.17], [4.2, 8.94, 17.02], [0.84, 6.18, 17.73], [0.9, 8.76, 19.24], [4.03, 6.0, 19.63], [3.73, 8.52, 19.94], [1.6, 5.86, 20.35], [1.29, 8.39, 21.74], [4.44, 6.1, 22.28], [4.0, 8.74, 22.55], [2.08, 6.4, 23.12], [1.67, 9.03, 24.29], [4.9, 6.11, 24.9], [4.43, 8.63, 25.16], [2.56, 5.72, 25.79], [2.09, 8.3, 26.88], [0.23, 6.07, 27.51], [4.87, 8.72, 27.77], [3.01, 6.47, 28.41], [2.53, 9.06, 29.49], [0.67, 6.12, 30.12], [0.2, 8.64, 30.38], [3.43, 5.73, 31.0], [3.0, 8.35, 32.15], [1.09, 6.04, 32.72], [0.64, 8.69, 33.02], [3.84, 6.39, 33.56], [8.94, 8.77, 3.23], [5.75, 6.46, 3.77], [6.2, 9.1, 4.07], [8.12, 6.8, 4.64], [8.53, 9.41, 5.8], [5.3, 6.51, 6.4], [5.77, 9.04, 6.67], [7.64, 6.1, 7.29], [8.1, 8.69, 8.4], [9.96, 6.42, 9.03], [5.33, 9.08, 9.28], [7.2, 6.84, 9.91], [7.65, 9.43, 11.01], [9.52, 6.52, 11.65], [9.97, 9.05, 11.92], [6.78, 6.12, 12.51], [7.17, 8.78, 13.68], [9.12, 6.41, 14.26], [9.52, 9.05, 14.58], [6.33, 6.87, 15.14], [6.8, 9.4, 16.43], [8.77, 6.52, 16.84], [9.07, 9.11, 17.28], [6.43, 6.47, 17.94], [6.06, 8.96, 19.08], [9.11, 6.03, 19.6], [8.71, 8.6, 19.92], [6.74, 5.78, 20.56], [6.38, 8.37, 21.7], [9.56, 6.09, 22.27], [9.12, 8.75, 22.53], [7.23, 6.46, 23.19], [6.77, 9.06, 24.28], [10.02, 6.1, 24.9], [9.54, 8.63, 25.15], [7.69, 5.7, 25.81], [7.2, 8.29, 26.87], [5.34, 6.07, 27.52], [9.98, 8.72, 27.76], [8.13, 6.47, 28.41], [7.64, 9.06, 29.49], [5.78, 6.12, 30.12], [5.31, 8.64, 30.39], [8.55, 5.73, 31.0], [8.12, 8.35, 32.14], [6.2, 6.04, 32.72], [5.76, 8.69, 33.02], [8.95, 6.39, 33.56], [8.94, 13.95, 3.23], [5.75, 11.64, 3.78], [6.2, 14.28, 4.07], [8.12, 11.98, 4.64], [8.53, 14.59, 5.81], [5.3, 11.69, 6.41], [5.77, 14.22, 6.67], [7.64, 11.29, 7.3], [8.09, 13.88, 8.4], [9.96, 11.61, 9.04], [5.32, 14.26, 9.27], [7.19, 12.02, 9.91], [7.64, 14.58, 11.04], [9.51, 11.71, 11.65], [9.98, 14.23, 11.92], [6.77, 11.32, 12.5], [7.15, 13.97, 13.75], [9.09, 11.58, 14.28], [9.52, 14.25, 14.56], [6.38, 11.94, 15.08], [6.7, 14.16, 16.81], [8.67, 11.72, 16.9], [9.17, 14.32, 17.22], [6.11, 11.43, 17.74], [6.06, 14.12, 19.23], [9.07, 11.23, 19.6], [8.64, 13.78, 19.89], [6.76, 10.98, 20.43], [6.35, 13.5, 21.72], [9.57, 11.28, 22.24], [9.12, 13.93, 22.52], [7.23, 11.61, 23.16], [6.78, 14.24, 24.28], [10.02, 11.28, 24.89], [9.54, 13.81, 25.14], [7.69, 10.89, 25.8], [7.2, 13.47, 26.87], [5.34, 11.25, 27.52], [9.98, 13.9, 27.76], [8.13, 11.66, 28.41], [7.65, 14.24, 29.49], [5.78, 11.3, 30.12], [5.31, 13.83, 30.39], [8.55, 10.91, 31.0], [8.12, 13.53, 32.14], [6.2, 11.22, 32.72], [5.76, 13.87, 33.02], [8.95, 11.57, 33.56], [5.06, 4.98, 2.44], [2.23, 2.36, 2.84], [4.66, 2.82, 5.07], [1.76, 0.21, 5.49], [4.21, 4.95, 7.69], [1.31, 2.37, 8.13], [3.76, 2.82, 10.32], [0.87, 0.22, 10.76], [3.31, -0.25, 12.94], [0.44, 2.38, 13.38], [2.89, 2.89, 15.58], [0.09, 0.19, 15.93], [4.82, 2.48, 18.36], [0.05, 4.59, 20.76], [2.9, 1.98, 21.24], [0.45, 2.44, 23.42], [3.34, -0.16, 23.87], [0.88, 4.57, 26.06], [3.78, 1.98, 26.5], [1.32, 2.42, 28.69], [4.22, -0.16, 29.12], [1.77, -0.61, 31.32], [4.66, 1.96, 31.75], [2.24, 2.43, 33.97], [5.06, -0.19, 34.37], [5.06, 10.16, 2.44], [2.23, 7.54, 2.84], [4.66, 8.01, 5.07], [1.76, 5.39, 5.49], [4.2, 10.13, 7.7], [1.32, 7.55, 8.13], [3.77, 7.98, 10.32], [0.87, 5.39, 10.77], [3.33, 4.97, 12.98], [0.42, 7.54, 13.39], [2.93, 7.87, 15.56], [-0.03, 5.35, 15.97], [2.44, 5.01, 18.32], [4.82, 7.44, 18.32], [0.02, 9.77, 20.79], [2.87, 7.14, 21.21], [0.44, 7.61, 23.42], [3.33, 5.02, 23.88], [0.88, 9.76, 26.06], [3.78, 7.16, 26.5], [1.33, 7.6, 28.69], [4.22, 5.02, 29.12], [1.77, 4.58, 31.32], [4.66, 7.15, 31.75], [2.24, 7.61, 33.97], [5.06, 4.99, 34.37], [10.17, 10.16, 2.44], [7.35, 7.54, 2.84], [9.77, 8.01, 5.07], [6.88, 5.39, 5.49], [9.32, 10.13, 7.7], [6.43, 7.55, 8.12], [8.87, 8.0, 10.32], [5.98, 5.39, 10.75], [8.42, 4.95, 12.96], [5.54, 7.48, 13.46], [7.9, 7.94, 15.56], [7.51, 4.9, 18.33], [9.84, 7.56, 18.36], [5.18, 9.78, 20.8], [7.99, 7.14, 21.23], [5.56, 7.62, 23.44], [8.46, 5.02, 23.87], [6.0, 9.76, 26.07], [8.9, 7.16, 26.5], [6.44, 7.6, 28.69], [9.33, 5.02, 29.12], [6.88, 4.58, 31.32], [9.78, 7.15, 31.74], [7.35, 7.61, 33.97], [10.17, 4.99, 34.37], [10.17, 15.34, 2.44], [7.35, 12.72, 2.84], [9.77, 13.19, 5.07], [6.88, 10.58, 5.49], [9.32, 15.31, 7.7], [6.42, 12.73, 8.12], [8.87, 13.17, 10.32], [5.97, 10.58, 10.76], [8.41, 10.15, 12.95], [5.49, 12.77, 13.38], [7.9, 13.21, 15.62], [5.17, 10.53, 15.91], [7.52, 10.15, 18.36], [9.82, 12.74, 18.39], [5.13, 14.96, 20.86], [7.98, 12.33, 21.22], [5.56, 12.78, 23.45], [8.46, 10.19, 23.86], [6.0, 14.94, 26.07], [8.89, 12.34, 26.49], [6.44, 12.78, 28.69], [9.33, 10.2, 29.12], [6.88, 9.76, 31.32], [9.78, 12.33, 31.74], [7.35, 12.8, 33.97], [10.17, 10.17, 34.37], [2.55, -0.25, 18.35]], "top_of_the_easiest_route_A": [[4.08, 4.1, 0.68], [1.13, 1.26, 1.16], [1.46, 3.83, 1.49], [3.5, 1.05, 1.92], [3.5, 3.74, 34.87], [1.46, 0.96, 35.31], [1.13, 3.53, 35.64], [4.08, 0.69, 36.11], [4.08, 9.28, 0.68], [1.13, 6.44, 1.16], [1.46, 9.01, 1.49], [3.5, 6.23, 1.92], [3.5, 8.92, 34.87], [1.46, 6.14, 35.31], [1.13, 8.71, 35.64], [4.08, 5.88, 36.11], [9.2, 9.28, 0.68], [6.24, 6.44, 1.16], [6.58, 9.01, 1.49], [8.61, 6.23, 1.92], [8.61, 8.92, 34.87], [6.58, 6.14, 35.31], [6.24, 8.71, 35.64], [9.2, 5.88, 36.11], [9.2, 14.46, 0.68], [6.24, 11.62, 1.16], [6.58, 14.19, 1.49], [8.61, 11.42, 1.92], [8.61, 14.1, 34.87], [6.58, 11.32, 35.31], [6.24, 13.89, 35.64], [9.2, 11.06, 36.11], [2.67, 0.2, 0.0], [0.33, 2.79, 0.0], [2.67, 5.38, 0.0], [0.33, 7.97, 0.0], [7.79, 5.38, 0.0], [5.44, 7.97, 0.0], [7.79, 10.56, 0.0], [5.44, 13.15, 0.0], [3.84, 3.59, 3.23], [0.65, 1.28, 3.77], [1.1, 3.93, 4.07], [3.02, 1.62, 4.63], [3.44, 4.24, 5.8], [0.22, 1.34, 6.4], [0.67, 3.88, 6.67], [2.56, 0.95, 7.27], [3.01, 3.54, 8.39], [4.9, 1.26, 8.98], [0.24, 3.92, 9.29], [2.13, 1.65, 9.87], [2.55, 4.23, 11.03], [4.49, 1.34, 11.55], [4.9, 3.88, 11.87], [1.72, 1.02, 12.46], [2.07, 3.7, 13.75], [3.99, 1.41, 14.04], [4.52, 3.95, 14.5], [1.39, 1.6, 15.07], [1.39, 3.65, 16.55], [4.0, 1.41, 16.54], [3.79, 4.13, 17.08], [1.86, 1.51, 18.27], [0.81, 3.7, 19.15], [3.96, 0.79, 19.76], [3.58, 3.51, 19.99], [1.63, 0.44, 20.65], [1.2, 3.12, 21.7], [4.42, 0.9, 22.32], [3.94, 3.54, 22.58], [2.09, 1.27, 23.2], [1.61, 3.85, 24.3], [4.85, 0.9, 24.93], [4.38, 3.43, 25.18], [2.52, 0.5, 25.83], [2.05, 3.1, 26.88], [0.19, 0.87, 27.53], [4.83, 3.53, 27.78], [2.98, 1.28, 28.43], [2.51, 3.87, 29.5], [0.64, 0.92, 30.13], [0.17, 3.45, 30.39], [3.41, 0.54, 31.01], [2.99, 3.16, 32.15], [1.08, 0.86, 32.73], [0.63, 3.51, 33.02], [3.83, 1.2, 33.57], [3.84, 8.77, 3.23], [0.65, 6.46, 3.77], [1.1, 9.11, 4.07], [3.02, 6.81, 4.64], [3.43, 9.42, 5.8], [0.21, 6.52, 6.4], [0.67, 9.05, 6.67], [2.56, 6.13, 7.28], [3.0, 8.73, 8.41], [4.89, 6.45, 9.01], [0.24, 9.09, 9.28], [2.12, 6.85, 9.9], [2.56, 9.41, 11.06], [4.45, 6.53, 11.61], [4.9, 9.07, 11.94], [1.7, 6.2, 12.51], [2.04, 8.91, 13.8], [4.07, 6.42, 14.18], [4.39, 9.14, 14.62], [1.3, 6.91, 15.2], [1.55, 9.74, 16.72], [3.74, 6.84, 16.73], [3.96, 9.24, 17.39], [1.09, 6.15, 17.69], [0.94, 8.83, 19.16], [3.84, 6.04, 19.52], [3.59, 8.55, 19.96], [1.49, 5.81, 20.39], [1.18, 8.28, 21.72], [4.36, 6.09, 22.26], [3.94, 8.72, 22.56], [2.02, 6.37, 23.14], [1.6, 9.02, 24.28], [4.85, 6.08, 24.9], [4.38, 8.62, 25.16], [2.51, 5.71, 25.81], [2.05, 8.28, 26.88], [0.19, 6.06, 27.52], [4.83, 8.71, 27.78], [2.97, 6.45, 28.42], [2.51, 9.05, 29.5], [0.64, 6.1, 30.13], [0.17, 8.63, 30.39], [3.41, 5.72, 31.0], [2.99, 8.34, 32.15], [1.08, 6.04, 32.72], [0.63, 8.69, 33.02], [3.83, 6.38, 33.57], [8.95, 8.78, 3.23], [5.76, 6.46, 3.77], [6.21, 9.11, 4.07], [8.14, 6.8, 4.63], [8.55, 9.41, 5.81], [5.33, 6.52, 6.4], [5.79, 9.05, 6.67], [7.68, 6.14, 7.27], [8.11, 8.74, 8.42], [10.01, 6.44, 9.01], [5.35, 9.09, 9.29], [7.26, 6.82, 9.86], [7.65, 9.35, 11.08], [9.58, 6.52, 11.6], [10.03, 9.06, 11.91], [6.82, 6.22, 12.46], [7.11, 8.91, 13.86], [9.06, 6.58, 14.13], [9.6, 9.04, 14.52], [6.46, 6.68, 15.02], [6.56, 8.86, 16.64], [8.81, 6.5, 16.94], [9.02, 9.17, 17.02], [6.1, 6.27, 17.62], [6.02, 8.89, 19.21], [8.89, 5.81, 19.78], [8.52, 8.62, 19.98], [6.36, 6.28, 20.37], [6.4, 8.51, 21.84], [9.52, 6.06, 22.32], [9.07, 8.68, 22.56], [7.1, 6.34, 23.09], [6.76, 8.97, 24.36], [9.96, 6.08, 24.93], [9.5, 8.61, 25.17], [7.62, 5.73, 25.79], [7.18, 8.3, 26.92], [5.31, 6.06, 27.53], [9.94, 8.71, 27.78], [8.08, 6.44, 28.42], [7.63, 9.04, 29.51], [5.76, 6.1, 30.13], [5.29, 8.63, 30.39], [8.52, 5.73, 31.0], [8.1, 8.34, 32.15], [6.19, 6.04, 32.73], [5.74, 8.69, 33.02], [8.94, 6.38, 33.57], [8.95, 13.96, 3.23], [5.76, 11.65, 3.77], [6.21, 14.29, 4.07], [8.14, 11.98, 4.63], [8.55, 14.59, 5.81], [5.33, 11.7, 6.39], [5.79, 14.24, 6.66], [7.68, 11.32, 7.27], [8.12, 13.92, 8.42], [10.0, 11.63, 9.02], [5.36, 14.28, 9.27], [7.26, 12.0, 9.87], [7.66, 14.58, 11.08], [9.55, 11.72, 11.64], [10.04, 14.26, 11.9], [6.86, 11.36, 12.45], [7.13, 14.06, 13.75], [9.23, 11.52, 14.24], [9.47, 14.17, 14.47], [6.49, 11.88, 15.02], [6.58, 14.42, 16.47], [8.97, 11.77, 16.74], [8.88, 14.11, 17.39], [6.48, 11.2, 17.58], [6.32, 14.4, 19.27], [9.03, 11.08, 19.49], [8.85, 13.53, 20.02], [6.6, 11.1, 20.37], [6.33, 13.6, 21.73], [9.47, 11.23, 22.25], [9.05, 13.9, 22.59], [7.13, 11.56, 23.16], [6.74, 14.19, 24.32], [9.95, 11.25, 24.9], [9.49, 13.79, 25.17], [7.62, 10.89, 25.8], [7.17, 13.48, 26.9], [5.31, 11.24, 27.54], [9.94, 13.89, 27.78], [8.08, 11.63, 28.42], [7.62, 14.22, 29.51], [5.76, 11.28, 30.14], [5.29, 13.82, 30.39], [8.52, 10.91, 31.0], [8.1, 13.52, 32.15], [6.19, 11.22, 32.73], [5.74, 13.87, 33.02], [8.94, 11.57, 33.57], [5.06, 4.99, 2.43], [2.24, 2.36, 2.83], [4.67, 2.83, 5.05], [1.78, 0.22, 5.47], [4.24, 4.97, 7.68], [1.34, 2.38, 8.1], [3.8, 2.83, 10.29], [0.9, 0.23, 10.73], [3.35, -0.17, 12.94], [0.46, 2.37, 13.36], [3.06, 2.85, 15.48], [0.58, 1.6, 16.87], [2.47, -0.33, 18.67], [-0.06, 4.46, 20.73], [2.84, 1.94, 21.23], [0.4, 2.4, 23.45], [3.29, -0.18, 23.88], [0.84, 4.56, 26.07], [3.74, 1.95, 26.51], [1.29, 2.41, 28.7], [4.19, -0.17, 29.13], [1.75, -0.61, 31.32], [4.65, 1.96, 31.75], [2.23, 2.43, 33.97], [5.06, -0.19, 34.37], [5.06, 10.17, 2.43], [2.24, 7.54, 2.83], [4.67, 8.01, 5.06], [1.78, 5.4, 5.48], [4.23, 10.15, 7.68], [1.34, 7.56, 8.11], [3.79, 8.01, 10.32], [0.9, 5.43, 10.76], [3.36, 5.0, 12.91], [0.45, 7.62, 13.43], [2.68, 8.36, 15.75], [0.09, 5.31, 15.96], [2.29, 4.76, 18.55], [4.78, 7.54, 18.4], [-0.07, 9.74, 20.88], [2.76, 7.1, 21.22], [0.38, 7.56, 23.45], [3.28, 4.99, 23.87], [0.84, 9.73, 26.07], [3.74, 7.14, 26.5], [1.3, 7.59, 28.69], [4.19, 5.01, 29.12], [1.75, 4.57, 31.32], [4.65, 7.14, 31.75], [2.23, 7.62, 33.97], [5.06, 4.99, 34.37], [10.18, 10.17, 2.43], [7.36, 7.54, 2.83], [9.78, 8.01, 5.06], [6.89, 5.4, 5.47], [9.35, 10.15, 7.69], [6.46, 7.56, 8.1], [8.91, 8.0, 10.31], [6.04, 5.42, 10.74], [8.49, 4.99, 13.0], [5.57, 7.56, 13.38], [8.03, 7.92, 15.58], [5.1, 5.46, 15.94], [7.67, 5.13, 18.25], [5.12, 9.78, 20.87], [7.93, 7.14, 21.2], [5.51, 7.61, 23.43], [8.39, 5.01, 23.88], [5.96, 9.74, 26.08], [8.85, 7.15, 26.51], [6.41, 7.59, 28.7], [9.3, 5.01, 29.13], [6.86, 4.57, 31.33], [9.76, 7.14, 31.75], [7.34, 7.62, 33.97], [10.17, 4.99, 34.36], [10.18, 15.35, 2.43], [7.36, 12.72, 2.83], [9.78, 13.19, 5.06], [6.9, 10.58, 5.47], [9.34, 15.33, 7.68], [6.46, 12.74, 8.1], [8.91, 13.2, 10.32], [6.04, 10.58, 10.72], [8.47, 10.13, 12.96], [5.64, 12.76, 13.31], [8.02, 13.26, 15.61], [5.42, 10.43, 15.99], [7.66, 9.8, 18.43], [9.86, 12.64, 18.42], [5.16, 15.08, 20.8], [7.9, 12.28, 21.26], [5.49, 12.79, 23.45], [8.4, 10.15, 23.86], [5.95, 14.92, 26.07], [8.84, 12.32, 26.5], [6.41, 12.78, 28.7], [9.3, 10.19, 29.12], [6.86, 9.75, 31.33], [9.76, 12.32, 31.74], [7.34, 12.8, 33.97], [10.17, 10.17, 34.36], [5.06, 2.39, 18.37]]}, "notes_on_the_results": {"doubts": ["For La in place of Hf, with one Hf vacancy, at the boundary: its highest hop along [100] moves 6 atoms at once, by 8.0 Å in all, in a cell only 10.4 Å wide, so its barrier may depend on that width."]}, "run_times": ["search for forms and paths on the learned potential PET-MAD, 3 runs (239 to 335 atoms): 3 to 26,952 s each on 16 vCPUs (AMD EPYC, AMD EPYC 9755).", "r²SCAN relaxations of forms, paths and saddles in the DFT code, 116 runs (239 to 335 atoms): 12 to 818 s each on one H100.", "search for forms and paths on the learned potential PET-MAD, 24 runs (239 to 335 atoms): 2 to 13,161 s each on 8 vCPUs (AMD EPYC, AMD EPYC 9755, Intel Xeon).", "r²SCAN single point, with a search for lower electronic states, in the DFT code, 21 runs (239 to 335 atoms): 27 to 57 s each on one H100.", "HSE06 stresses of the perfect crystal, for its lattice, in the DFT code (12 atoms): 42 s on 16 vCPUs (AMD EPYC).", "HSE06 single point, with a search for lower electronic states, in the DFT code, 7 runs (239 to 336 atoms): 84 to 173 s each on one H100.", "r²SCAN electronic permittivity of the perfect crystal (12 atoms): 29 s on 16 vCPUs (AMD EPYC).", "DD-PBE0 stresses of the perfect crystal, for its lattice, in the DFT code (12 atoms): 34 s on 16 vCPUs (AMD EPYC).", "DD-PBE0 single point, with a search for lower electronic states, in the DFT code, 6 runs (239 to 336 atoms): 94 to 212 s each on one H100.", "PBEsol stresses of the perfect crystal, for its lattice, in the DFT code (12 atoms): 10 s on 16 vCPUs (AMD EPYC).", "PBEsol single point, with a search for lower electronic states, in the DFT code, 5 runs (239 to 335 atoms): 22 to 34 s each on one H100.", "r²SCAN single point, with a search for lower electronic states, in the DFT code, 2 runs (239 to 336 atoms): 28 to 50 s each on one H200.", "PBEsol single point, with a search for lower electronic states, in the DFT code, 3 runs (239 to 336 atoms): 17 to 29 s each on one H200.", "r²SCAN band edges of the perfect crystal (12 atoms): 5 s on 16 vCPUs (AMD EPYC).", "HSE06 band edges of the perfect crystal (12 atoms): 14 s on 16 vCPUs (AMD EPYC).", "DD-PBE0 band edges of the perfect crystal (12 atoms): 16 s on 16 vCPUs (AMD EPYC).", "PBEsol band edges of the perfect crystal (12 atoms): 4 s on 16 vCPUs (AMD EPYC).", "r²SCAN relaxations of forms, paths and saddles in the DFT code, 49 runs (239 atoms): 110 to 3,281 s each on 16 vCPUs (AMD EPYC).", "DD-PBE0 single point, with a search for lower electronic states, in the DFT code, 2 runs (239 to 240 atoms): 90 to 99 s each on one H200.", "HSE06 single point, with a search for lower electronic states, in the DFT code (240 atoms): 86 s on one H200."]}